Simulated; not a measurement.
{"formula": "KMnHP3O10", "space_group": "C2/c", "property": "surface energy and band edges", "of": {"face": "(2 0 -1)", "termination": "0.5 O (out of 2 O), with O at 0.68 Å, half a plane of KPO2 at 1.26 Å, O at 1.73 Å, P at 2.00 Å, 1.5 O (out of 2 O) at 2.57 Å, MnH at 2.70 Å, 2 O at 2.85 Å, P at 3.40 Å, O at 3.56 Å, O at 3.67 Å, KPO2 at 4.14 Å, O at 4.62 Å, O at 4.72 Å, P at 4.88 Å, 2 O at 5.44 Å and MnH at 5.58 Å beneath it as cut"}, "method": {"name": "r²SCAN+U (U = 1.7 eV on Mn) on a slab", "program": "dft"}, "notes": ["The cut isn't flat, but goes round some atoms.", "The cut breaks 10.6 K–O (2.86 to 3.54 Å), 4.0 Mn–O (1.94 to 2.15 Å) and 1.3 P–O (1.60 Å) bonds per nm², for the two new faces together.", "In the slab, the orbitals that have a U started from the crystal's own filling. The free atoms were slightly shaken. The outer ions' other fillings weren't searched, and one may lie lower.", "The slab is bare and stoichiometric. A learned potential (PET-OMat) chose its cut and starting positions, from which r²SCAN+U relaxed it, with its middle held.", "The remaining notes are on the crystal's structure and ground state.", "In our tests on oxides, the gap in r²SCAN with a U missed measured ones by 0.5 eV on average, and was about as often too wide as too narrow.", "r²SCAN+U can choose the wrong magnetic order, or give one to a crystal that really has none."], "structure": {"cell": {"a": 12.197, "b": 8.177, "c": 9.253, "beta": 109.55}, "sites": [["K", "4e", 0, 0.0503, 0.25], ["Mn", "4c", 0.25, 0.25, 0], ["H", "4d", 0.25, 0.25, 0.5], ["P", "4e", 0, 0.6289, 0.25], ["P", "8f", 0.2078, 0.431, 0.294], ["O", "8f", 0.0654, 0.278, 0.8911], ["O", "8f", 0.0842, 0.4908, 0.6999], ["O", "8f", 0.18, 0.2859, 0.3788], ["O", "8f", 0.2161, 0.0599, 0.1], ["O", "8f", 0.2367, 0.1127, 0.8242]], "relaxed_in": "r²SCAN+U (U = 1.7 eV on Mn)", "starting_structure": "a calculated one from the Materials Project", "slab": {"atoms": 128, "thickness_A": 11.5, "surface_cell": {"a": 8.18, "b": 18.44, "gamma": 90.0}}}, "values": {"surface_energy_J_per_m2": null, "ionisation_energy_eV": null, "electron_affinity_eV": null}, "ground_state": {"method": "r²SCAN+U", "program": "dft", "energy_above_hull_meV_per_atom": 0, "magnetic_order": "antiferromagnetic"}, "notes_on_the_results": {"notes": ["The slab, or the cell that it's set against, may not have kept the crystal's state of spins and orbitals, since the slab has under a quarter of that cell's gap. More than 3.5 Å below the face, neighbouring atoms move 2.2 Å against each other as the slab relaxes, so it may no longer be a piece of this crystal. So its figures are unreliable, and none is given as a value."], "on_the_method": {"known_error": "None applies, since it gives no value."}}, "run_times": {"this_property": ["The learned potential PET-OMat, first guess at the structure, which DFT may not use (64 atoms): 23 s on 4 vCPUs (AMD EPYC).", "The learned potential PET-OMat, screening and relaxations of candidate slabs, 8 runs: from 8 s (at most 96 atoms) to 38 min (at most 200 atoms, 12 faces) on 16 vCPUs, summing to 73 min.", "r²SCAN+U relaxation in a fixed cell, 10 runs (spin-polarised): from 2.1 min (64 atoms, 18 k-points, 10 steps) to 17 min (192 atoms, 6 k-points, cell with vacuum, 11 steps) on 16 vCPUs (AMD EPYC), summing to 69 min.", "r²SCAN+U single point, 15 runs (spin-polarised): from 22 s (64 atoms, 18 k-points) to 9.9 min (128 atoms, 21 k-points, cell with vacuum) on 16 vCPUs (AMD EPYC), summing to 46 min.", "r²SCAN+U single point (192 atoms, 25 k-points, spin-polarised, cell with vacuum): 22 min on 32 vCPUs (AMD EPYC).", "r²SCAN+U single point with band energies, 3 runs (spin-polarised): from 18 s (64 atoms, 12 k-points, bands at 1 k-point) to 14 min (192 atoms, 6 k-points, bands at 17 k-points, cell with vacuum) on 16 vCPUs (AMD EPYC), summing to 27 min.", "HSE06 single point with band energies (64 atoms, 12 k-points, bands at 1 k-point, spin-polarised): 46 s on 32 vCPUs (AMD EPYC).", "HSE06 single point, 2 runs (128 atoms, spin-polarised, cell with vacuum): 67 min (2 k-points) and 6.9 h (4 k-points) on 32 vCPUs (Intel Xeon).", "Together these used 325 vCPU-hours.", "These runs were for 4 cuts of its faces together."]}}